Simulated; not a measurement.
{"formula": "Cs3Cd4F12", "space_group": "Im-3m", "property": "plasma frequency and Fermi velocity", "method": {"name": "r²SCAN", "program": "The DFT code and BoltzTraP2 26.3.1", "known_error": "In our tests on 28 metals, its plasma frequencies missed the measured ones by 13% in the median and were mostly too high, most of all in the magnets Fe and FeSn, at 1.7 and 2.6 times the measured."}, "notes": ["BoltzTraP2 interpolated the bands from 35 irreducible k-points. The sums over the Fermi surface are at 300 K, without spin–orbit coupling. The plasma frequency is Drude's, unscreened. All electrons are taken to have one mean free path λ, which isn't calculated. Correlations that make electrons heavier are left out."], "caution": "The crystal's structure or ground state is in some doubt; see the notes after the results.", "values": {"plasma_frequency_eV": 1.77, "rms_fermi_velocity_1e5_m_per_s": 2.55, "resistivity_times_mean_free_path_1e-16_ohm_m2": 40.7}, "structure": {"cell": {"a": 8.837}, "sites": [["Cs", "6b", 0, 0.5, 0.5], ["Cd", "8c", 0.25, 0.25, 0.25], ["F", "24h", 0, 0.2557, 0.2557]], "relaxed_in": "r²SCAN", "starting_structure": "a calculated one from the Alexandria database"}, "ground_state": {"method": "r²SCAN", "program": "dft", "energy_above_hull_meV_per_atom": 27, "magnetic_order": "none"}, "notes_on_the_results": {"notes": ["On their own k-mesh, these sums have 0.33 states per eV and atom at the Fermi level.", "The remaining notes are on the crystal's structure and ground state.", "By the formula's charges, its anions' p bands have holes, which r²SCAN tends to spread too far. A real crystal would probably trap those, on single anions or between two, and so have a gap."]}, "run_times": {"this_property": ["r²SCAN single point with band energies (19 atoms, 5×5×5 k-mesh, bands at 16 k-points): 20 s on 4 vCPUs (Intel Xeon).", "r²SCAN single point with band energies, 2 runs (19 atoms, 5×5×5 k-mesh): 11 s (bands at 35 k-points) and 29 s (bands at 320 k-points) on 16 vCPUs (Intel Xeon).", "BoltzTraP2, band interpolation and Boltzmann transport, 2 runs (19 atoms, 3 bands): 2 s (16 irreducible k-points) and 2 s (35 irreducible k-points) on 4 vCPUs (AMD EPYC).", "Together these used 12 vCPU-minutes."]}}